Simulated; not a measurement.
{"material": "amorphous Al₁O₀.₆N₀.₆ on monolayer WSe₂", "family": "amorphous insulators on monolayer channels", "design": {"channel": "WSe2", "host": "Al", "guest": null, "share": 0.3, "nitrogen": 0.5}, "what": "one periodic stack of amorphous Al₁O₀.₆N₀.₆ and monolayer WSe₂, with two interfaces", "formula": "Al74W12H8N46O46Se24", "method": "A stack is periodic, with one perfect trigonal prismatic sheet of 12 formula units between the two faces of a film of the insulator. The film was melted and quenched alone by the learned potential PET-MAD, with every mass set to 25 u, and four hydrogens on each face, which extra anions balance (two H₂O in an oxide). Restraints kept it within 21 Å, the anions apart, and each hydrogen on an anion near its face. That potential, with D3's dispersion, laid the sheet on the film and set the stack's height. Then r²SCAN+rVV10 relaxed its atoms for up to about eight steps at Γ, and r²SCAN at one other k-point lined up the sheet and the film's middle by the potentials at their atoms. The insulator's edges are medians over 6 cells of the glass alone, which PET-MAD quenched and r²SCAN relaxed. They are from PBE0 with 1/ε∞ of exact exchange, in one snapshot of PET-MAD's zero-point and 300 K vibrations. The sheet is cut from the 2H crystal, as r²SCAN+rVV10 relaxes that. Its edges are the free sheet's in HSE06, each moved as spin–orbit coupling moves r²SCAN's. The code is our DFT code, but for the crystal, the spin–orbit shifts and the glass's ε∞, which are VASP's.", "check_against_measurements": {"summary": "This method failed its check, against 20 barriers for holes by photoemission on MoS₂ and WS₂ of one or more layers. A change of insulator was 1.31 eV off (root mean square), where 0.5 was allowed and predicting no change gives 1.28. The values were 1.0 eV off, and the worst, one each of TiO₂ and ZnO, 2.5 eV. Three changes of channel on silica were 0.95 eV off, against 0.57. Six conduction edges by internal photoemission were from 0.4 eV too low to 1.4 eV too high. These figures are from before hydrogen was tethered to the anions in the melt. The channel's gap, which the barrier for electrons subtracts, is unchecked, as are the density, the permittivity and the bonds.", "properties": {}}, "caveats": ["The barriers rest on the dipoles of the film's faces, which the potential and the assumed amount of hydrogen set, and the standard errors leave that out. The potential feels no long-range field, and nothing keeps a film unpolarised. So a stack's barriers are for the film's middle, between faces whose own can differ by 2 eV. An insulator that is grown on a sheet may meet it quite differently, and its screening of the sheet's gap isn't included.", "A stack has a gap if r²SCAN gives it over 0.3 eV at its one k-point. The others are averaged in, and the mean is unsound if they are the majority.", "By our own rule, a cell is partly crystallised if its cations' strongest Bragg peak is over half a perfect crystal's. Glassy ones have 0.15 to 0.4 of it, and some lie between.", "The hybrid's gaps of these glasses can miss those of real films by about 2 eV either way. Silica's is 9.9 eV against a measured 8.9 (Afanas'ev and Stesmans, 2000).", "The quick quench leaves defects in some films, such as molecules of water, or silicon with under four anions."], "this_stack": {"electron_barrier_ev": 1.166, "hole_barrier_ev": 1.768, "r2scan_gap_at_one_k_point_ev": 1.658}, "mean_of_all_stacks": {"electron_barrier_ev": 1.141, "hole_barrier_ev": 1.794, "percent_with_a_gap": 100.0}, "partly_crystallised": false, "strongest_bragg_peak_of_the_cations": 0.205, "closest_pair_across_without_hydrogen": {"atoms": "Se–O", "angstrom": 3.08}, "hydrogens_on_no_anion": 0, "oxygens_with_two_or_more_hydrogens": 0, "quench_ps": 14.1, "structure_from_learned_potential": {"lattice_angstrom": [[11.424, 0.0, 0.0], [-5.712, 9.894, 0.0], [0.0, 0.0, 27.117]], "sites_fractional": [["W", 0.1281, 0.6567, 0.0617], ["Se", 0.7965, 0.324, 0.0002], ["Se", 0.7977, 0.3256, 0.122], ["W", 0.2945, 0.9902, 0.0618], ["Se", 0.9623, 0.658, 0.9999], ["Se", 0.9613, 0.6573, 0.1225], ["W", 0.1305, 0.1577, 0.0615], ["Se", 0.7935, 0.8227, 0.0009], ["Se", 0.7938, 0.8231, 0.1231], ["W", 0.2954, 0.4903, 0.0616], ["Se", 0.9629, 0.1565, 0.0001], ["Se", 0.9638, 0.1578, 0.122], ["W", 0.4619, 0.8242, 0.0613], ["Se", 0.1299, 0.4911, 1.0], ["Se", 0.1293, 0.4913, 0.1234], ["W", 0.4622, 0.3246, 0.0618], ["Se", 0.1287, 0.99, 0.0003], ["Se", 0.1281, 0.9901, 0.1232], ["W", 0.6272, 0.6564, 0.0619], ["Se", 0.2965, 0.3241, 0.9999], ["Se", 0.296, 0.3245, 0.1233], ["W", 0.7953, 0.9904, 0.0616], ["Se", 0.4619, 0.6572, 0.0001], ["Se", 0.461, 0.6582, 0.1225], ["W", 0.6297, 0.1575, 0.0615], ["Se", 0.2944, 0.8235, 0.0006], ["Se", 0.2951, 0.824, 0.1226], ["W", 0.7958, 0.4914, 0.0612], ["Se", 0.4616, 0.1566, 0.0011], ["Se", 0.4621, 0.1572, 0.1225], ["W", 0.9614, 0.8237, 0.0616], ["Se", 0.6283, 0.4902, 0.0002], ["Se", 0.6295, 0.4909, 0.123], ["W", 0.9642, 0.3248, 0.0613], ["Se", 0.6293, 0.991, 0.0001], ["Se", 0.6288, 0.9906, 0.1227], ["Al", 0.427, 0.0364, 0.5954], ["Al", 0.4688, 0.5177, 0.2942], ["Al", 0.8412, 0.4582, 0.7472], ["O", 0.2772, 0.7815, 0.4677], ["O", 0.3261, 0.9189, 0.3391], ["Al", 0.7585, 0.577, 0.3284], ["Al", 0.1985, 0.3322, 0.6172], ["O", 0.0278, 0.7625, 0.6507], ["Al", 0.4598, 0.6947, 0.7191], ["Al", 0.902, 0.3807, 0.6388], ["Al", 0.9918, 0.7915, 0.2708], ["Al", 0.569, 0.2283, 0.7545], ["O", 0.9666, 0.6942, 0.5545], ["Al", 0.5696, 0.2201, 0.2859], ["O", 0.2836, 0.5837, 0.7096], ["N", 0.8672, 0.3751, 0.5677], ["N", 0.2603, 0.1959, 0.7712], ["Al", 0.6741, 0.3952, 0.3925], ["O", 0.4602, 0.8513, 0.7414], ["O", 0.0231, 0.685, 0.2351], ["Al", 0.3645, 0.3976, 0.7811], ["O", 0.6203, 0.1558, 0.506], ["Al", 0.6068, 0.3371, 0.6484], ["Al", 0.624, 0.6539, 0.6185], ["O", 0.9906, 0.0793, 0.8304], ["O", 0.3767, 0.3438, 0.2668], ["Al", 0.9044, 0.804, 0.5397], ["N", 0.5517, 0.7571, 0.6535], ["N", 0.4904, 0.2945, 0.7042], ["Al", 0.5595, 0.7917, 0.4228], ["Al", 0.0181, 0.9521, 0.8525], ["O", 0.87, 0.8438, 0.2449], ["N", 0.6557, 0.6457, 0.3051], ["Al", 0.404, 0.5187, 0.4768], ["O", 0.9351, 0.6996, 0.3275], ["N", 0.835, 0.8035, 0.8096], ["Al", 0.0975, 0.1964, 0.7847], ["N", 0.1884, 0.0114, 0.4894], ["Al", 0.8421, 0.2225, 0.729], ["O", 0.4211, 0.6306, 0.4219], ["O", 0.2903, 0.5137, 0.6113], ["O", 0.1152, 0.8512, 0.4051], ["Al", 0.2293, 0.6053, 0.6485], ["N", 0.275, 0.9855, 0.7139], ["N", 0.738, 0.281, 0.4148], ["N", 0.089, 0.4659, 0.2745], ["Al", 0.9766, 0.1264, 0.355], ["O", 0.1358, 0.0851, 0.6748], ["Al", 0.8507, 0.9742, 0.5855], ["N", 0.5857, 0.2698, 0.8855], ["Al", 0.0543, 0.447, 0.3421], ["Al", 0.6366, 0.0095, 0.5248], ["N", 0.8059, 0.0788, 0.5485], ["O", 0.086, 0.3301, 0.5713], ["N", 0.7885, 0.4404, 0.6698], ["Al", 0.1131, 0.3027, 0.4363], ["Al", 0.6796, 0.0508, 0.2658], ["Al", 0.7478, 0.6987, 0.4309], ["O", 0.2595, 0.2267, 0.5885], ["N", 0.1637, 0.475, 0.3971], ["N", 0.5792, 0.854, 0.4856], ["Al", 0.5434, 0.4864, 0.6941], ["Al", 0.7309, 0.8482, 0.6785], ["N", 0.6018, 0.6133, 0.4744], ["N", 0.869, 0.9828, 0.6504], ["O", 0.003, 0.9726, 0.5636], ["Al", 0.4946, 0.1021, 0.8646], ["N", 0.9534, 0.3909, 0.7539], ["Al", 0.8038, 0.7296, 0.8719], ["Al", 0.3987, 0.7793, 0.51], ["N", 0.2986, 0.5852, 0.506], ["Al", 0.255, 0.9212, 0.4529], ["N", 0.193, 0.3849, 0.7837], ["Al", 0.586, 0.4485, 0.4845], ["O", 0.3942, 0.1203, 0.2692], ["Al", 0.4871, 0.9836, 0.3642], ["O", 0.4384, 0.0265, 0.4242], ["Al", 0.4383, 0.334, 0.5794], ["Al", 0.1734, 0.5866, 0.4568], ["N", 0.6369, 0.1731, 0.2278], ["N", 0.7398, 0.7755, 0.5702], ["N", 0.8613, 0.125, 0.2419], ["O", 0.315, 0.782, 0.653], ["N", 0.5316, 0.2326, 0.5901], ["Al", 0.2983, 0.1682, 0.7073], ["Al", 0.6828, 0.7777, 0.5071], ["N", 0.3079, 0.7797, 0.2498], ["N", 0.9288, 0.2586, 0.3392], ["Al", 0.0106, 0.2787, 0.2744], ["N", 0.868, 0.8314, 0.4756], ["O", 0.4441, 0.4046, 0.5226], ["O", 0.9328, 0.8589, 0.9038], ["Al", 0.5716, 0.1846, 0.4469], ["N", 0.1236, 0.9087, 0.8157], ["Al", 0.4347, 0.7299, 0.263], ["Al", 0.577, 0.0039, 0.7765], ["Al", 0.1986, 0.9607, 0.3537], ["Al", 0.3331, 0.5322, 0.372], ["Al", 0.1923, 0.5093, 0.5584], ["Al", 0.6316, 0.4116, 0.8452], ["Al", 0.2995, 0.9292, 0.2734], ["O", 0.4017, 0.4252, 0.3558], ["Al", 0.6753, 0.837, 0.3348], ["Al", 0.8671, 0.6338, 0.6776], ["O", 0.5011, 0.0118, 0.6505], ["O", 0.9396, 0.1212, 0.7455], ["Al", 0.0327, 0.9879, 0.4545], ["Al", 0.8178, 0.9666, 0.7922], ["N", 0.5217, 0.3175, 0.4334], ["Al", 0.9782, 0.778, 0.7856], ["N", 0.9975, 0.5732, 0.4629], ["O", 0.2919, 0.3575, 0.4445], ["Al", 0.3662, 0.2939, 0.3999], ["O", 0.6827, 0.3883, 0.7849], ["Al", 0.2505, 0.1578, 0.2917], ["O", 0.4272, 0.9652, 0.9026], ["Al", 0.3844, 0.9167, 0.6985], ["N", 0.4684, 0.9116, 0.5611], ["Al", 0.9903, 0.1353, 0.679], ["O", 0.1589, 0.635, 0.5827], ["O", 0.8471, 0.973, 0.3275], ["Al", 0.9659, 0.6522, 0.3961], ["N", 0.7242, 0.6694, 0.6796], ["Al", 0.7667, 0.2553, 0.3492], ["Al", 0.1162, 0.7607, 0.5937], ["Al", 0.2748, 0.0285, 0.7828], ["O", 0.6998, 0.7934, 0.3952], ["O", 0.711, 0.847, 0.7424], ["Al", 0.1358, 0.6312, 0.2488], ["Al", 0.1498, 0.9405, 0.6614], ["Al", 0.6749, 0.742, 0.2483], ["N", 0.6172, 0.1068, 0.3217], ["N", 0.5079, 0.5621, 0.7484], ["N", 0.2339, 0.9548, 0.598], ["N", 0.7769, 0.5787, 0.3998], ["O", 0.1426, 0.3058, 0.6793], ["O", 0.7208, 0.4443, 0.5152], ["O", 0.8879, 0.2298, 0.6655], ["Al", 0.9079, 0.5316, 0.5241], ["N", 0.5317, 0.4652, 0.626], ["Al", 0.1181, 0.4357, 0.7233], ["O", 0.6895, 0.9899, 0.8156], ["O", 0.4637, 0.4033, 0.8349], ["N", 0.0014, 0.3321, 0.4762], ["N", 0.0431, 0.1235, 0.4152], ["O", 0.2861, 0.1451, 0.3599], ["O", 0.4962, 0.6214, 0.2328], ["O", 0.5492, 0.8735, 0.3704], ["O", 0.9525, 0.4982, 0.3724], ["O", 0.0634, 0.4944, 0.6642], ["Al", 0.9192, 0.3978, 0.4342], ["O", 0.7275, 0.5624, 0.875], ["N", 0.6642, 0.149, 0.7366], ["Al", 0.1812, 0.0532, 0.5554], ["N", 0.4547, 0.0802, 0.7994], ["N", 0.8841, 0.6392, 0.7464], ["N", 0.0882, 0.1675, 0.2914], ["Al", 0.9291, 0.0137, 0.2681], ["O", 0.3866, 0.6138, 0.3145], ["N", 0.6807, 0.3782, 0.323], ["Al", 0.72, 0.6915, 0.753], ["Al", 0.9286, 0.2586, 0.5369], ["Al", 0.6851, 0.2932, 0.5495], ["N", 0.1457, 0.9498, 0.2883], ["Al", 0.4849, 0.8571, 0.624], ["N", 0.6194, 0.8664, 0.27], ["H", 0.5641, 0.1362, 0.2012], ["H", 0.3792, 0.3458, 0.2312], ["H", 0.7221, 0.2434, 0.2103], ["H", 0.8585, 0.1293, 0.2044], ["H", 0.1691, 0.4356, 0.809], ["H", 0.409, 0.3391, 0.86], ["H", 0.3659, 0.8771, 0.8899], ["H", 0.6223, 0.2924, 0.9203]]}, "structure_after_r2scan": {"lattice_angstrom": [[11.424, 0.0, 0.0], [-5.712, 9.894, 0.0], [0.0, 0.0, 27.117]], "sites_fractional": [["W", 0.0869, 0.6711, 0.0628], ["Se", 0.7556, 0.3389, 0.0006], ["Se", 0.7564, 0.3401, 0.1225], ["W", 0.2541, 0.004, 0.0627], ["Se", 0.9218, 0.6719, 0.0005], ["Se", 0.9202, 0.6714, 0.1242], ["W", 0.0895, 0.171, 0.0619], ["Se", 0.7538, 0.8362, 0.0007], ["Se", 0.7535, 0.837, 0.1238], ["W", 0.2549, 0.5051, 0.0622], ["Se", 0.9221, 0.1709, 0.0001], ["Se", 0.9222, 0.172, 0.1217], ["W", 0.4203, 0.8374, 0.0617], ["Se", 0.0892, 0.5063, 0.0005], ["Se", 0.0883, 0.5048, 0.1242], ["W", 0.422, 0.3381, 0.0625], ["Se", 0.0888, 0.0043, 0.0007], ["Se", 0.0876, 0.0044, 0.1243], ["W", 0.5864, 0.6701, 0.0623], ["Se", 0.2558, 0.3383, 0.0006], ["Se", 0.255, 0.3381, 0.124], ["W", 0.754, 0.0037, 0.0616], ["Se", 0.4209, 0.671, 0.0002], ["Se", 0.4205, 0.6718, 0.1238], ["W", 0.5883, 0.1706, 0.0619], ["Se", 0.2522, 0.8368, 0.001], ["Se", 0.2544, 0.8376, 0.1243], ["W", 0.7548, 0.5062, 0.0618], ["Se", 0.4202, 0.1701, 0.001], ["Se", 0.4219, 0.171, 0.124], ["W", 0.9215, 0.8377, 0.0622], ["Se", 0.5872, 0.5042, 0.0003], ["Se", 0.5885, 0.5048, 0.1241], ["W", 0.923, 0.3393, 0.0615], ["Se", 0.5879, 0.0042, 0.0001], ["Se", 0.5873, 0.0023, 0.1231], ["Al", 0.4361, 0.0332, 0.5954], ["Al", 0.4798, 0.5165, 0.2935], ["Al", 0.8465, 0.4536, 0.7471], ["O", 0.2871, 0.7799, 0.4679], ["O", 0.3381, 0.9167, 0.3376], ["Al", 0.7697, 0.5761, 0.3277], ["Al", 0.2081, 0.3287, 0.6173], ["O", 0.0361, 0.7588, 0.6508], ["Al", 0.4651, 0.6889, 0.7187], ["Al", 0.9089, 0.3769, 0.6391], ["Al", 0.0024, 0.7893, 0.2695], ["Al", 0.5745, 0.2229, 0.7551], ["O", 0.9757, 0.691, 0.5544], ["Al", 0.5813, 0.2203, 0.2857], ["O", 0.2896, 0.5787, 0.7093], ["N", 0.8762, 0.3723, 0.568], ["N", 0.2677, 0.1921, 0.7716], ["Al", 0.6836, 0.3937, 0.3919], ["O", 0.4686, 0.8469, 0.7415], ["O", 0.0326, 0.6822, 0.2331], ["Al", 0.3718, 0.3947, 0.7815], ["O", 0.6294, 0.1529, 0.5057], ["Al", 0.6136, 0.3333, 0.6485], ["Al", 0.6322, 0.6499, 0.6183], ["O", 0.9959, 0.0731, 0.8297], ["O", 0.3876, 0.3431, 0.2662], ["Al", 0.9133, 0.8004, 0.5392], ["N", 0.5603, 0.7531, 0.6539], ["N", 0.498, 0.2904, 0.7046], ["Al", 0.57, 0.7907, 0.4221], ["Al", 0.0199, 0.9445, 0.8528], ["O", 0.8801, 0.8422, 0.2438], ["N", 0.6662, 0.6445, 0.3045], ["Al", 0.4148, 0.5174, 0.4759], ["O", 0.9462, 0.6986, 0.3264], ["N", 0.8431, 0.7977, 0.8114], ["Al", 0.1045, 0.1922, 0.7846], ["N", 0.1968, 0.0079, 0.489], ["Al", 0.8489, 0.2182, 0.7298], ["O", 0.432, 0.6296, 0.4213], ["O", 0.299, 0.5102, 0.6113], ["O", 0.1276, 0.8457, 0.4036], ["Al", 0.2365, 0.6016, 0.648], ["N", 0.2823, 0.9818, 0.7139], ["N", 0.7482, 0.2801, 0.4146], ["N", 0.0994, 0.4644, 0.2743], ["Al", 0.9882, 0.1246, 0.3547], ["O", 0.1441, 0.0823, 0.6749], ["Al", 0.8593, 0.9704, 0.5853], ["N", 0.5852, 0.2609, 0.8855], ["Al", 0.0654, 0.446, 0.342], ["Al", 0.6464, 0.0072, 0.5246], ["N", 0.8156, 0.0761, 0.5484], ["O", 0.0954, 0.3258, 0.5714], ["N", 0.7955, 0.4367, 0.6705], ["Al", 0.1231, 0.3024, 0.4361], ["Al", 0.691, 0.0495, 0.2662], ["Al", 0.7582, 0.6969, 0.4305], ["O", 0.2685, 0.2236, 0.5879], ["N", 0.1745, 0.4738, 0.3971], ["N", 0.5896, 0.8526, 0.4853], ["Al", 0.5525, 0.4835, 0.6943], ["Al", 0.7402, 0.8436, 0.6786], ["N", 0.6118, 0.611, 0.4739], ["N", 0.8777, 0.9784, 0.6502], ["O", 0.0117, 0.9695, 0.5631], ["Al", 0.4889, 0.093, 0.8653], ["N", 0.9602, 0.388, 0.7538], ["Al", 0.8092, 0.7223, 0.8735], ["Al", 0.4088, 0.7769, 0.5096], ["N", 0.3093, 0.5832, 0.5058], ["Al", 0.2643, 0.9187, 0.4524], ["N", 0.1995, 0.3807, 0.7838], ["Al", 0.5963, 0.4461, 0.4841], ["O", 0.4064, 0.1191, 0.2684], ["Al", 0.4981, 0.9827, 0.3636], ["O", 0.4474, 0.0245, 0.4236], ["Al", 0.4476, 0.3309, 0.5788], ["Al", 0.1838, 0.5854, 0.4564], ["N", 0.6502, 0.1746, 0.2277], ["N", 0.7485, 0.7716, 0.5699], ["N", 0.8722, 0.1236, 0.2427], ["O", 0.3238, 0.778, 0.6534], ["N", 0.5403, 0.2292, 0.5899], ["Al", 0.3061, 0.1648, 0.7076], ["Al", 0.6924, 0.7751, 0.5065], ["N", 0.3183, 0.7782, 0.248], ["N", 0.9405, 0.2576, 0.3395], ["Al", 0.0221, 0.2772, 0.2747], ["N", 0.8775, 0.8298, 0.4753], ["O", 0.4548, 0.4027, 0.5223], ["O", 0.9353, 0.8544, 0.905], ["Al", 0.5815, 0.1826, 0.4464], ["N", 0.13, 0.9037, 0.8168], ["Al", 0.4453, 0.7285, 0.2619], ["Al", 0.584, 0.9994, 0.7774], ["Al", 0.2095, 0.9568, 0.3523], ["Al", 0.3436, 0.531, 0.3714], ["Al", 0.2014, 0.5051, 0.5579], ["Al", 0.6371, 0.4052, 0.8458], ["Al", 0.3118, 0.9284, 0.2718], ["O", 0.4113, 0.4231, 0.3553], ["Al", 0.6865, 0.8351, 0.3343], ["Al", 0.8745, 0.6302, 0.6773], ["O", 0.5094, 0.0078, 0.6506], ["O", 0.9468, 0.1192, 0.7455], ["Al", 0.0415, 0.9884, 0.4554], ["Al", 0.8256, 0.9632, 0.7929], ["N", 0.5312, 0.3151, 0.433], ["Al", 0.9856, 0.771, 0.787], ["N", 0.0079, 0.572, 0.4625], ["O", 0.302, 0.356, 0.4441], ["Al", 0.375, 0.2907, 0.3993], ["O", 0.6886, 0.3832, 0.7854], ["Al", 0.2608, 0.1551, 0.291], ["O", 0.4043, 0.9578, 0.9036], ["Al", 0.393, 0.9135, 0.6989], ["N", 0.4778, 0.9085, 0.5611], ["Al", 0.9967, 0.132, 0.6789], ["O", 0.1682, 0.6315, 0.5826], ["O", 0.8589, 0.9706, 0.3276], ["Al", 0.9772, 0.6507, 0.3957], ["N", 0.7314, 0.6649, 0.6796], ["Al", 0.7784, 0.2556, 0.3489], ["Al", 0.125, 0.7575, 0.5934], ["Al", 0.28, 0.0233, 0.7827], ["O", 0.7089, 0.7897, 0.3946], ["O", 0.7284, 0.8458, 0.7426], ["Al", 0.1454, 0.6289, 0.2481], ["Al", 0.1582, 0.9378, 0.6612], ["Al", 0.6854, 0.7412, 0.2477], ["N", 0.6288, 0.107, 0.3216], ["N", 0.5157, 0.559, 0.7485], ["N", 0.2424, 0.9512, 0.5979], ["N", 0.7878, 0.5773, 0.3992], ["O", 0.1491, 0.3023, 0.6792], ["O", 0.7312, 0.4417, 0.5148], ["O", 0.8947, 0.2262, 0.6661], ["Al", 0.9185, 0.5288, 0.5237], ["N", 0.5408, 0.4605, 0.6263], ["Al", 0.1242, 0.4312, 0.7228], ["O", 0.6949, 0.9819, 0.8164], ["O", 0.4708, 0.3993, 0.8352], ["N", 0.0114, 0.3318, 0.4765], ["N", 0.0528, 0.1228, 0.4156], ["O", 0.2958, 0.1413, 0.3593], ["O", 0.5082, 0.6219, 0.2315], ["O", 0.5605, 0.8731, 0.3699], ["O", 0.9641, 0.4974, 0.372], ["O", 0.0706, 0.4908, 0.6639], ["Al", 0.9284, 0.3962, 0.4339], ["O", 0.734, 0.5554, 0.876], ["N", 0.6712, 0.1449, 0.7376], ["Al", 0.1899, 0.0494, 0.5551], ["N", 0.4599, 0.0734, 0.7994], ["N", 0.8882, 0.6356, 0.7467], ["N", 0.0988, 0.165, 0.2916], ["Al", 0.9401, 0.0116, 0.2678], ["O", 0.3975, 0.6126, 0.3137], ["N", 0.6916, 0.3777, 0.3227], ["Al", 0.7301, 0.6876, 0.7532], ["Al", 0.9382, 0.2562, 0.537], ["Al", 0.6942, 0.2905, 0.5493], ["N", 0.1577, 0.9479, 0.2868], ["Al", 0.4938, 0.8537, 0.6242], ["N", 0.6301, 0.8652, 0.2698], ["H", 0.5782, 0.1412, 0.201], ["H", 0.3896, 0.346, 0.2306], ["H", 0.7366, 0.2451, 0.2111], ["H", 0.8683, 0.13, 0.2054], ["H", 0.1738, 0.4305, 0.8088], ["H", 0.416, 0.3346, 0.8603], ["H", 0.326, 0.8778, 0.8918], ["H", 0.6175, 0.2838, 0.9208]]}, "definitions": "The barrier for holes is the channel's valence edge less the insulator's, and that for electrons is the insulator's conduction edge less the channel's. By our own rule, the glass's valence edge passes over one filled level for every 20 anions, which in oxides usually puts it 0.2 to 0.7 eV under the highest, and with nitrogen can put it further. Its conduction edge passes over up to as many empty levels that are spread over fewer than ten atoms.", "run_times": ["r²SCAN and HSE06 on the channel in our DFT code, 2 runs (3 to 12 atoms): 24 to 45 s each on 16 vCPUs (AMD EPYC, Intel Xeon).", "melt, quench and vibrations of the glass with PET-MAD, 6 runs (132 atoms): 2,852 to 2,933 s each on 4 vCPUs (AMD EPYC).", "r²SCAN relaxation of the glass in our DFT code, 6 runs (132 atoms): 133 to 817 s each on 16 vCPUs (AMD EPYC, Intel Xeon).", "levels of the glass in our DFT code, once with HSE06 and twice with dielectric-dependent PBE0, 6 runs (132 atoms): 118 to 254 s each on 16 vCPUs (AMD EPYC, Intel Xeon).", "melt and quench of the film with PET-MAD, 16 runs (174 atoms): 2,752 to 4,100 s each on 4 vCPUs (AMD EPYC).", "relaxation of the sheet on the film with PET-MAD and D3, 16 runs (210 atoms): 309 to 1,472 s each on 4 vCPUs (AMD EPYC, Intel Xeon).", "r²SCAN+rVV10 relaxation of the stack in our DFT code, 16 runs (210 atoms): 64 to 132 s each on 16 vCPUs (AMD EPYC, Intel Xeon)."]}